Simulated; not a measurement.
{"series": "Core levels after adsorption of the compounds MCl4 on α-cristobalite SiO₂(101) with 2.4 OSiMe₃ and 2.4 OH per nm²", "what_changes": "the central atom M", "about": "These values are gathered from the members' own records, and the series may have further members that aren't given here. A pair of members is compared in the methods that have both. The methods disagree on it if two put it in opposite orders, each by more than any stated margin, and it's otherwise too close to tell if one is within that margin. Signs are counted likewise. A percentage is null where the mean size is within the margin. Agreement between methods doesn't show that they're right.", "quantities": [{"quantity": "shift of the named atom's line from the free molecule's, in eV", "methods_and_checks": ["Plane-wave PAW DFT in VASP 6.6.1, as the difference of total energies with and without a core hole, corrected on a surface for the hole's periodic images. Each functional takes the same structure, which r²SCAN+rVV10 in our DFT code relaxed, mostly from a learned potential's proposal. Each element's binding energies are tied to one measured line, so the functionals' agreement on their size shows little, and it's their changes between members that test them. The runs have a frozen core, and on our test molecules r²SCAN's 2p shifts of Al, Si, P and S were on average 6 to 7% larger than all-electron PySCF's, by up to 0.6 eV, and some metals' were off by as large a share or more. A small shift whose initial- and final-state parts nearly cancel can be off by a larger one. A member with unlike atoms of an element gives the sort that its note names. Unless the quantity names an element, that atom can be of another element from one member to the next, as the one that binds comes first. Outside metals each face has its own zero, its vacuum level, so a change of binding energy between faces includes that of their potentials, and spectra wouldn't show it as it stands. Members can differ in their site and coverage, and their own records have the known errors."], "members": [{"member": "ZrCl4", "note": "3d5/2 of Zr in ZrCl4, bonded to 4 Cl, and to O of the surface; counted from free ZrCl4's Zr bonded to 4 Cl; its sort is unchecked against measurements", "r²SCAN": -1.48, "HSE06": -1.46, "PBEsol": -1.56}, {"member": "SnCl4", "note": "3d5/2 of Sn in SnCl4, bonded to 4 Cl, and to O of the surface; counted from free SnCl4's Sn bonded to 4 Cl; its own record has a doubt; its sort is unchecked against measurements. Its energy was slow to settle, probably as electrons drifted into a level that the hole pulls down, so every functional's value may include some or all of that transfer.", "r²SCAN": -1.75, "HSE06": -1.73, "PBEsol": -1.83}, {"member": "HfCl4", "note": "4f7/2 of Hf in HfCl4, bonded to 4 Cl, and to O of the surface; counted from free HfCl4's Hf bonded to 4 Cl; its sort is unchecked against measurements", "r²SCAN": -1.52, "HSE06": -1.51, "PBEsol": -1.61}], "agreement": {"margin": 0.1, "all methods": {"on_each_member's_sign": {"agree": 3, "disagree": 0}, "on_each_pair's_order": {"agree": 2, "disagree": 0, "too_close_to_tell": 1}}, "HSE06 against r²SCAN": {"on_each_member's_sign": {"agree": 3, "disagree": 0}, "on_each_pair's_order": {"agree": 2, "disagree": 0, "too_close_to_tell": 1}, "mean_difference": 0.0167, "mean_absolute_difference_as_percent_of_the_mean_size": 1.1, "mean_absolute_difference_in_changes_between_members_as_percent_of_their_mean_size": 3.7}, "PBEsol against r²SCAN": {"on_each_member's_sign": {"agree": 3, "disagree": 0}, "on_each_pair's_order": {"agree": 2, "disagree": 0, "too_close_to_tell": 1}, "mean_difference": -0.0833, "mean_absolute_difference_as_percent_of_the_mean_size": 5.3, "mean_absolute_difference_in_changes_between_members_as_percent_of_their_mean_size": 3.7}}}, {"quantity": "Cl 2p3/2 binding energy from the clean face's vacuum level, in eV", "methods_and_checks": ["Plane-wave PAW DFT in VASP 6.6.1, as the difference of total energies with and without a core hole, corrected on a surface for the hole's periodic images. Each functional takes the same structure, which r²SCAN+rVV10 in our DFT code relaxed, mostly from a learned potential's proposal. Each element's binding energies are tied to one measured line, so the functionals' agreement on their size shows little, and it's their changes between members that test them. The runs have a frozen core, and on our test molecules r²SCAN's 2p shifts of Al, Si, P and S were on average 6 to 7% larger than all-electron PySCF's, by up to 0.6 eV, and some metals' were off by as large a share or more. A small shift whose initial- and final-state parts nearly cancel can be off by a larger one. A member with unlike atoms of an element gives the sort that its note names. Unless the quantity names an element, that atom can be of another element from one member to the next, as the one that binds comes first. Outside metals each face has its own zero, its vacuum level, so a change of binding energy between faces includes that of their potentials, and spectra wouldn't show it as it stands. Members can differ in their site and coverage, and their own records have the known errors."], "members": [{"member": "ZrCl4", "note": "2p3/2 of Cl in ZrCl4, bonded to Zr; its sort is unchecked against measurements", "r²SCAN": 204.04, "HSE06": 204.04, "PBEsol": 204.02}, {"member": "SnCl4", "note": "2p3/2 of Cl in SnCl4, bonded to Sn; the mean of 1 at 204.06 and 3 at 204.45 in r²SCAN; its sort is unchecked against measurements", "r²SCAN": 204.35, "HSE06": 204.35, "PBEsol": 204.31}, {"member": "HfCl4", "note": "2p3/2 of Cl in HfCl4, bonded to Hf; its sort is unchecked against measurements", "r²SCAN": 204.11, "HSE06": 204.11, "PBEsol": 204.09}], "agreement": {"margin": 0.1, "all methods": {"on_each_member's_sign": {"agree": 3, "disagree": 0}, "on_each_pair's_order": {"agree": 2, "disagree": 0, "too_close_to_tell": 1}}, "HSE06 against r²SCAN": {"on_each_member's_sign": {"agree": 3, "disagree": 0}, "on_each_pair's_order": {"agree": 2, "disagree": 0, "too_close_to_tell": 1}, "mean_difference": 0.0, "mean_absolute_difference_as_percent_of_the_mean_size": 0.0, "mean_absolute_difference_in_changes_between_members_as_percent_of_their_mean_size": 0.0}, "PBEsol against r²SCAN": {"on_each_member's_sign": {"agree": 3, "disagree": 0}, "on_each_pair's_order": {"agree": 2, "disagree": 0, "too_close_to_tell": 1}, "mean_difference": -0.0267, "mean_absolute_difference_as_percent_of_the_mean_size": 0.0, "mean_absolute_difference_in_changes_between_members_as_percent_of_their_mean_size": 6.5}}}, {"quantity": "shift from the substrate's own line, of a surface atom that the species has changed, in eV", "methods_and_checks": ["Plane-wave PAW DFT in VASP 6.6.1, as the difference of total energies with and without a core hole, corrected on a surface for the hole's periodic images. Each functional takes the same structure, which r²SCAN+rVV10 in our DFT code relaxed, mostly from a learned potential's proposal. Each element's binding energies are tied to one measured line, so the functionals' agreement on their size shows little, and it's their changes between members that test them. The runs have a frozen core, and on our test molecules r²SCAN's 2p shifts of Al, Si, P and S were on average 6 to 7% larger than all-electron PySCF's, by up to 0.6 eV, and some metals' were off by as large a share or more. A small shift whose initial- and final-state parts nearly cancel can be off by a larger one. A member with unlike atoms of an element gives the sort that its note names. Unless the quantity names an element, that atom can be of another element from one member to the next, as the one that binds comes first. Outside metals each face has its own zero, its vacuum level, so a change of binding energy between faces includes that of their potentials, and spectra wouldn't show it as it stands. Members can differ in their site and coverage, and their own records have the known errors."], "members": [{"member": "ZrCl4", "note": "1s of surface O bonded to H and Si, and to Zr of the species; its sort is unchecked against measurements", "r²SCAN": 1.57, "HSE06": 1.61, "PBEsol": 1.44}, {"member": "SnCl4", "note": "1s of surface O bonded to H and Si, and to Sn of the species; its sort is unchecked against measurements", "r²SCAN": 1.19, "HSE06": 1.19, "PBEsol": 1.08}, {"member": "HfCl4", "note": "1s of surface O bonded to H and Si, and to Hf of the species; its sort is unchecked against measurements", "r²SCAN": 1.64, "HSE06": 1.67, "PBEsol": 1.52}], "agreement": {"margin": 0.1, "all methods": {"on_each_member's_sign": {"agree": 3, "disagree": 0}, "on_each_pair's_order": {"agree": 2, "disagree": 0, "too_close_to_tell": 1}}, "HSE06 against r²SCAN": {"on_each_member's_sign": {"agree": 3, "disagree": 0}, "on_each_pair's_order": {"agree": 2, "disagree": 0, "too_close_to_tell": 1}, "mean_difference": 0.0233, "mean_absolute_difference_as_percent_of_the_mean_size": 1.6, "mean_absolute_difference_in_changes_between_members_as_percent_of_their_mean_size": 8.9}, "PBEsol against r²SCAN": {"on_each_member's_sign": {"agree": 3, "disagree": 0}, "on_each_pair's_order": {"agree": 2, "disagree": 0, "too_close_to_tell": 1}, "mean_difference": -0.12, "mean_absolute_difference_as_percent_of_the_mean_size": 8.2, "mean_absolute_difference_in_changes_between_members_as_percent_of_their_mean_size": 4.4}}}]}